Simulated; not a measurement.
{"formula": "Cd4ZnS5", "space_group": "R3m", "property": "surface energy and band edges", "of": {"face": "(1 1 -2 3)", "terminations": ["S, with Cd at 0.11 Å, S at 0.42 Å, Cd at 0.53 Å and ZnS at 0.87 Å beneath it as cut", "Cd, with S at 0.11 Å, Cd at 0.42 Å, S at 0.52 Å and ZnS at 0.85 Å beneath it as cut"]}, "method": {"name": "r²SCAN on a slab", "program": "dft"}, "notes": ["The cut breaks 7.5 Cd–S (2.52 to 2.53 Å) and 1.7 Zn–S (2.44 Å) bonds per nm², for the two new faces together.", "The slab's two sides differ, so its energy and stress are their means, and any pair of numbers is in the order of the terminations.", "The slab is bare and stoichiometric. A learned potential (PET-OMat) chose its cut.", "The remaining notes are on the crystal's structure and ground state.", "The gap in r²SCAN is typically 20 to 30% too narrow, by our tests."], "caution": "Some of these results are doubtful; see the notes after them.", "values": {"mean_surface_energy_J_per_m2": null, "ionisation_energy_eV": null, "electron_affinity_eV": null}, "structure": {"cell": {"a": 4.078, "c": 50.371}, "sites": [["Cd", "3a", 0, 0, 0], ["Cd", "3a", 0, 0, 0.1963], ["Cd", "3a", 0, 0, 0.4019], ["Cd", "3a", 0, 0, 0.5981], ["Zn", "3a", 0, 0, 0.7988], ["S", "3a", 0, 0, 0.0503], ["S", "3a", 0, 0, 0.2465], ["S", "3a", 0, 0, 0.4524], ["S", "3a", 0, 0, 0.6484], ["S", "3a", 0, 0, 0.8449]], "relaxed_in": "r²SCAN", "starting_structure": "a calculated one from the Alexandria database", "slab": {"atoms": 90, "thickness_A": 18.2, "surface_cell": {"a": 7.06, "b": 16.95, "gamma": 94.0}}}, "ground_state": {"method": "r²SCAN", "program": "dft", "energy_above_hull_meV_per_atom": 24, "magnetic_order": "none"}, "notes_on_the_results": {"notes": ["As cut, the slab has an electric field inside, from a polar cut or from charge that passes between its sides, and it wasn't relaxed. Another termination of this face needn't have one. Such a field tilts a slab's levels, and makes its energy depend on its thickness. So its figures are unreliable, and none is given as a value."], "on_the_method": {"known_error": "None applies, since it gives no value."}}, "run_times": {"this_property": ["The learned potential PET-OMat, first guess at the structure, which DFT may not use (10 atoms): 10 s on 4 vCPUs (AMD EPYC).", "The learned potential PET-OMat, screening and relaxations of candidate slabs, 5 runs (at most 128 atoms): from 48 s (1 face) to 3.5 min (14 faces) on 16 vCPUs, summing to 9.1 min.", "r²SCAN relaxation in a fixed cell (50 atoms, 3 k-points, cell with vacuum, 4 steps): 28 s on 16 vCPUs (AMD EPYC).", "r²SCAN relaxation in a fixed cell (80 atoms, 3 k-points, cell with vacuum, 4 steps): 5 s on one H100 GPU.", "r²SCAN single point, 14 runs: from 25 s (50 atoms, 6 k-points, cell with vacuum) to 9.1 min (90 atoms, 32 k-points, cell with vacuum) on 16 vCPUs (AMD EPYC), summing to 42 min.", "r²SCAN single point, 7 runs: from 9 s (10 atoms, 60 k-points) to 4.8 min (80 atoms, 6 k-points, cell with vacuum) on 4 vCPUs, summing to 7.2 min.", "r²SCAN single point, 3 runs (cell with vacuum): from 4 s (80 atoms, 5 k-points) to 13 s (90 atoms, 32 k-points) on one H100 GPU, summing to 23 s.", "r²SCAN single point with band energies (80 atoms, 6 k-points, bands at 17 k-points, cell with vacuum): 8 s on one H100 GPU.", "r²SCAN single point with band energies, 2 runs (10 atoms, bands at 1 k-point): 3 s (25 k-points) and 10 s (49 k-points) on 4 vCPUs (AMD EPYC).", "HSE06 single point (10 atoms, 49 k-points): 13 s on 16 vCPUs (AMD EPYC).", "HSE06 single point (50 atoms, 2 k-points, cell with vacuum): 16 min on 16 vCPUs (AMD EPYC).", "Together these used 19 vCPU-hours and 36 s of an H100.", "These runs were for 8 cuts of its faces together."]}}